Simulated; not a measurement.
{"formula": "Sr2Pt3AuBi4", "space_group": "P-4m2", "property": "Mössbauer parameters", "of": {"nucleus": "197Au"}, "method": {"name": "r²SCAN+rVV10", "program": "dft", "known_error": "Those of linear gold(I) were 11 to 38% too small, and those of square-planar gold(III) up to 1.9 mm/s off, most of all where the measured one is near zero."}, "notes": ["Spin–orbit coupling is left out, which can move the gradients at and beside Pt, Au and Bi. In our tests it moved some heavy elements' by next to nothing, and Bi's in Bi₂Se₃ by over half."], "values": {"sites": {"Au": {"isomer_shift_mm_per_s": null, "quadrupole_splitting_mm_per_s": -0.57, "Vzz_1e21_V_per_m2": -5.41, "asymmetry": 0, "Vzz_axis": "along c"}}}, "structure": {"cell": {"a": 4.859, "c": 10.925}, "sites": [["Sr", "2g", 0, 0.5, 0.2351], ["Pt", "1a", 0, 0, 0], ["Pt", "2g", 0, 0.5, 0.6236], ["Au", "1b", 0.5, 0.5, 0], ["Bi", "1c", 0.5, 0.5, 0.5], ["Bi", "1d", 0, 0, 0.5], ["Bi", "2g", 0, 0.5, 0.8687]], "relaxed_in": "r²SCAN+rVV10", "starting_structure": "a calculated one from the Alexandria database"}, "ground_state": {"method": "r²SCAN+rVV10", "program": "dft", "energy_above_hull_meV_per_atom": 64, "magnetic_order": "none"}, "notes_on_the_results": {"notes": ["The parameters are for atoms at rest. Velocities are for the γ ray of 77.3 keV. The splitting has the sign of eQVzz, for the ground level's tabulated quadrupole moment Q of +547 mb (Stone, IAEA, INDC(NDS)-0833, 2021).", "At Au the isomer shift comes out as +2.44 mm/s.", "By Löwdin's projections in the DFT code, Au's d orbitals hold 9.70 electrons, and dxy + dx²−y² − (dxz + dyz)/2 − dz² is +0.01, with z along the axis of Vzz. These counts move charge from anions to cations, so they compare only between sites with like neighbours, and to about 0.03 electron. A positive imbalance makes Vzz more positive, but uneven p orbitals, which aren't counted, often outweigh it.", "The isomer shift is against a source in Pt, from the density at the nucleus by a straight line that is fitted to the measured shifts of 12 sites. It misses those by nearly a fifth of their range, so the shift isn't given as a value."]}, "run_times": {"this_property": ["r²SCAN+rVV10 single point with electric field gradients (10 atoms, 1,568 k-points): 2.2 min on 4 vCPUs (Intel Xeon).", "r²SCAN+rVV10 single point with electric field gradients on a coarser k-mesh as a check (10 atoms, 726 k-points): 2.5 min on 4 vCPUs (Intel Xeon).", "r²SCAN+rVV10 single point (10 atoms, 384 k-points): 44 s on 4 vCPUs (AMD EPYC).", "Together these used 22 vCPU-minutes."]}}